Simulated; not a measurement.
{"formula": "Mg3ZnGa", "space_group": "P1", "property": "electric field gradients and quadrupole couplings", "method": {"name": "r²SCAN", "program": "dft", "known_error": "In our tests on 74 crystals, 83 quadrupole couplings of various elements lay typically 10% from the measured ones, and within 25% four times in five, though small ones can be far off."}, "notes": ["The gradients are for atoms at rest. Vzz is the tensor's principal value of largest size. A coupling is the size of eQVzz/h, for the isotope's tabulated quadrupole moment Q (Stone, IAEA, INDC(NDS)-0833, 2021). A site's number counts its element's sites in the structure's order."], "caution": "Some of these results are doubtful; see the notes after them.", "values": {"sites": {"Mg1": {"Vzz_1e21_V_per_m2": -0.56, "asymmetry": 0.19, "isotope": "25Mg", "quadrupole_coupling_size_MHz": 2.71, "highest_NQR_line_MHz": 0.807}, "Mg2": {"Vzz_1e21_V_per_m2": 0.35, "asymmetry": 0.72, "isotope": "25Mg", "quadrupole_coupling_size_MHz": 1.67, "highest_NQR_line_MHz": 0.462}, "Mg3": {"Vzz_1e21_V_per_m2": 0.58, "asymmetry": 0.43, "isotope": "25Mg", "quadrupole_coupling_size_MHz": 2.8, "highest_NQR_line_MHz": 0.813}, "Mg4": {"Vzz_1e21_V_per_m2": 0.42, "asymmetry": 0.67, "isotope": "25Mg", "quadrupole_coupling_size_MHz": 2.01, "highest_NQR_line_MHz": 0.561}, "Mg5": {"Vzz_1e21_V_per_m2": 0.66, "asymmetry": 0.9, "isotope": "25Mg", "quadrupole_coupling_size_MHz": 3.17, "highest_NQR_line_MHz": 0.851}, "Mg6": {"Vzz_1e21_V_per_m2": -0.55, "asymmetry": 0.83, "isotope": "25Mg", "quadrupole_coupling_size_MHz": 2.66, "highest_NQR_line_MHz": 0.724}, "Zn1": {"Vzz_1e21_V_per_m2": -2.82, "asymmetry": 0.54, "isotope": "67Zn", "quadrupole_coupling_size_MHz": 8.32, "highest_NQR_line_MHz": 2.37}, "Zn2": {"Vzz_1e21_V_per_m2": 4.18, "asymmetry": 0.59, "isotope": "67Zn", "quadrupole_coupling_size_MHz": 12.3, "highest_NQR_line_MHz": 3.49}, "Ga1": {"Vzz_1e21_V_per_m2": 4.69, "asymmetry": 0.19, "Vzz_axis": "at 76° to its shortest bond (to Zn)", "isotope": "69Ga", "quadrupole_coupling_size_MHz": 19.4, "highest_NQR_line_MHz": 9.75}, "Ga2": {"Vzz_1e21_V_per_m2": -2.86, "asymmetry": 0.81, "Vzz_axis": "at 31° to its shortest bond (to Zn)", "isotope": "69Ga", "quadrupole_coupling_size_MHz": 11.8, "highest_NQR_line_MHz": 6.53}}}, "structure": {"cell": {"a": 4.904, "b": 5.996, "c": 7.069, "alpha": 89.56, "beta": 110.65, "gamma": 96.13}, "sites": [["Mg", "1a", 0, 0, 0], ["Mg", "1a", 0.1293, 0.5237, 0.0571], ["Mg", "1a", 0.3684, 0.8362, 0.4251], ["Mg", "1a", 0.5057, 0.5784, 0.8059], ["Mg", "1a", 0.6311, 0.2276, 0.179], ["Mg", "1a", 0.8571, 0.2798, 0.63], ["Zn", "1a", 0.3986, 0.0868, 0.7756], ["Zn", "1a", 0.7429, 0.7177, 0.2321], ["Ga", "1a", 0.2454, 0.2963, 0.4122], ["Ga", "1a", 0.9611, 0.7679, 0.6399]], "relaxed_in": "r²SCAN", "starting_structure": "a calculated one from the Alexandria database"}, "ground_state": {"method": "r²SCAN", "program": "dft", "energy_above_hull_meV_per_atom": 101, "magnetic_order": "none"}, "notes_on_the_results": {"notes": ["At Ga2, a coarser mesh of k-points changes the gradient by 5%.", "By Löwdin's projections, Ga1's p orbital along the axis of Vzz holds 1.08 electrons, and the two across it 1.24 each on average; Ga2's p orbital along the axis of Vzz holds 1.23 electrons, and the two across it 1.16 each on average. These counts move charge from anions to cations, so they compare only between sites with like neighbours, and to about 0.03 electron. In our tests an imbalance of under 0.2 electron followed the gradient poorly.", "At Mg1, Mg2, Mg3, Mg4, Mg5, Mg6, Zn1 and Zn2, a coarser mesh of k-points may change the gradient by up to a quarter, or by 0.04 × 10²¹ V/m² where it is small.", "Where the asymmetry is near 1, Vzz's sign and axis say little."]}, "run_times": {"this_property": ["r²SCAN single point with electric field gradients, 2 runs (10 atoms): 82 s (1,170 k-points) and 4.0 min (2,376 k-points) on 16 vCPUs (Intel Xeon).", "r²SCAN single point (10 atoms, 480 k-points): 51 s on 16 vCPUs (Intel Xeon).", "Together these used 1.7 vCPU-hours."]}}